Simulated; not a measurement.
{"property": "XPS core-level shifts at a defect", "host": "silicon", "formula": "Si", "space_group": "Fd-3m", "defect": "an interstitial Cu", "symbol": "Cu_i(+1)", "charge": 1, "series": ["Core-level shifts of the host's atoms around an interstitial guest in silicon"], "method": "Every value is calculated by DFT, and not measured, in the plane-wave PAW program VASP 6.6.1. The cell has 216 sites, on a lattice from r²SCAN in our DFT code, with one mean-value k-point, a cutoff of 320 eV, a finer grid for the density than usual and the PAW files Cu and Si_GW. The start is the lowest state of this charge in an earlier search of many sites, shapes and spins, in r²SCAN and HSE06. Its relaxation is in the meta-GGA r²SCAN, as a closed shell. That state's bonds, charges and core levels are used to choose at most three atoms, within 5.5 Å of the defect. On that structure, r²SCAN, the screened hybrid HSE06 and the GGA PBEsol give each one's binding energy as the difference of two total energies (ΔSCF), without and with a whole core hole. Its electron leaves the cell, the valence electrons relax, and the atoms and the other core electrons are held. The hole has no spin, and there is no spin–orbit coupling. Such an energy holds a constant of the PAW file, so only its shift is given, from a reference in the same supercell. Our own code aligns each cell with the perfect one by its far atoms' core levels, and takes out the potential of a charged defect's images, as Kumagai and Oba's point charges (Phys. Rev. B 89, 195205) in the crystal's calculated static permittivity. The warm-ups start from neutral atoms' density, which in a charged cell draws a harmless warning from VASP's mixer (BRMIX).", "definitions": "A positive shift is to a higher binding energy. It's that between two peaks of one sample, with one Fermi level, in the limit of few defects. A defect that moves the Fermi level also moves all the peaks together, which isn't counted. A charged defect's own potential is counted, with no screening by free carriers or by a nearby defect of the other sign. The initial-state part is from the Kohn–Sham core level in the ground state, and the screening part is the rest, which is negative where the electrons screen the hole better than at the reference. The final state is the one that an SCF with a closed shell reached, and there are no satellites, widths or intensities. Few atoms lie beside a dilute defect, so a shift doesn't show that its peak could be seen. A small v is a vacancy.", "lab_check": "This method missed its lab check, whose mark was a mean miss of 25%. On 36 shifts of a host's atom with one or two known bonds changed, r²SCAN's mean miss was 0.63 eV, or 56% of the measured shifts' mean size (59% in HSE06 and 52% in PBEsol). Of the 34 that were measured at 0.3 eV or more, it gave 33 the right sign and 1 almost no shift, but it gave the smaller shift of Si–H in silicon the wrong sign. All are lines of O, C, Si, Ge or As, so no metal's line was checked, and none was measured at a lone defect in a bulk crystal. They are of the same bond at a surface, at an interface or in a film, where its strain, screening and charge differ. Our shift was too large in 13 of the 14 where our defect was charged (mostly O–H), and too small in 15 of the 22 where it was neutral. On 6 shifts between two forms of a guest, mostly in heavily doped or implanted samples, r²SCAN's mean miss was 2.55 eV (89%), with every sign right. Most of that miss is from two shifts in SiO₂ between forms of opposite charge, which it made about 2.5 times too large.", "known_error": "In our tests in r²SCAN, a cell about twice as large moved 35 shifts at 16 charged defects by a mean 0.02 eV (1.5% of their mean size) and at most 0.08, and 12 shifts at 6 neutral ones by a mean 0.04 eV (6%) and at most 0.15, at a deep defect in silicon. A cutoff of 600 eV with harder PAW files for the light elements moved 20 shifts by a mean 0.01 eV (0.7%). Like atoms' core levels in the perfect cells differ by up to 0.04 eV, and mostly by under 0.01, so a shift of under 0.1 eV means little. Searching 61 defects again, with three times the random moves, found a lower state at 7 of their 183 stable charges (4%).", "notes": ["Cu's own line isn't given, as this defect is the reference for Cu's other forms in this crystal.", "With one k-point, atoms that should be alike beside a deep defect in silicon can differ in their places and shifts, and the most shifted of them is the one given. ", "In our tests on a few gas molecules, the frozen core of this PAW file for Si made Si 2p shifts about 10% larger than all-electron ΔSCF's in PySCF with bonds to F or Cl, and about 20% with bonds to O."], "lines": [{"line": "Si 2p", "atom": "Si2", "which": "the Si whose bonds the defect changes most, or one of several such, which is on or near a site of its own, 2.4 Å from the nearest part of the defect", "neighbours_in_r²SCAN": "4 Si at 2.35 to 2.40 Å and 1 Cu at 2.41 Å", "against": "the line of Si in the perfect crystal", "shift_eV": {"r²SCAN": 0.52, "HSE06": 0.53, "PBEsol": 0.47}, "agreement_between_methods": "The three methods agree on the sign. They span 0.06 eV, or 12% of their mean size.", "parts_in_r²SCAN_eV": {"initial_state": 0.55, "screening": -0.03}, "alignment_and_images_included_in_r²SCAN_eV": 0.24, "reference_sites_in_r²SCAN": [{"neighbours": "4 Si at 2.36 Å"}]}], "structure_in_r²SCAN": {"shape": "One Cu lies between the sites, with 10 Si at 2.41 to 2.77 Å.", "largest_force_eV_per_Å": 0.02, "triplet_above_the_closed_shell_at_this_structure_and_k_point_eV": 0.89, "nearest_and_most_shifted_atoms": {"columns": "atom, x, y and z (Å from the defect's middle), and initial-state shift (eV; Si 2p) from its own site in the perfect crystal, or for one of the defect's own atoms from its reference", "rows": ["Cu1 0.000 0.000 0.000 –", "Si2 -1.399 -1.383 1.399 +0.55", "Si3 1.414 -1.376 -1.413 +0.55", "Si4 -1.386 1.426 -1.410 +0.55", "Si5 1.410 1.425 1.387 +0.55", "Si6 0.009 -2.717 -0.007 +0.50", "Si7 -2.732 0.023 -0.008 +0.49", "Si8 0.009 0.021 2.732 +0.49", "Si9 0.013 0.026 -2.753 +0.48", "Si10 2.754 0.024 -0.011 +0.48", "Si11 0.012 2.768 -0.011 +0.48", "Si12 -1.359 -4.062 -1.378 +0.27", "Si13 1.380 -4.064 1.361 +0.27", "Si14 -4.077 -1.346 -1.378 +0.27", "Si15 1.381 -1.347 4.078 +0.27", "Si16 -1.360 1.392 4.077 +0.27"]}, "primitive_cell_Å": ["0.0000 2.7221 -2.7221", "-2.7221 -2.7221 0.0000", "0.0000 2.7221 2.7221"], "supercell_matrix": [[-3, -6, -3], [-3, 0, 3], [-3, 0, -3]], "nearest_image_Å": 16.3}, "run_times": ["r²SCAN relaxation in VASP, with core levels and a triplet's single point (217 atoms): 1,435 s on 16 vCPUs (Intel Xeon).", "r²SCAN relaxation of the perfect cell in VASP, with core levels (216 atoms): 389 s on 16 vCPUs (AMD EPYC).", "r²SCAN single point in VASP, and its Bader charges in critic2 (216 atoms): 1,097 s on 16 vCPUs (AMD EPYC).", "r²SCAN single points without a core hole and with each, in VASP, from a semilocal warm-up, 2 runs (216 to 217 atoms): 558 to 597 s each on 16 vCPUs (AMD EPYC, Intel Xeon).", "HSE06 single point without a core hole, in VASP, from a semilocal warm-up, 2 runs (216 to 217 atoms): 1,261 to 1,263 s each on 16 vCPUs (AMD EPYC).", "HSE06 single point with a core hole, in VASP, from a semilocal warm-up, 2 runs (216 to 217 atoms): 1,103 to 1,280 s each on 16 vCPUs (AMD EPYC).", "PBEsol single points without a core hole and with each, in VASP, from a semilocal warm-up, 2 runs (216 to 217 atoms): 772 to 775 s each on 16 vCPUs (AMD EPYC).", "PBEsol single point without a core hole, in VASP, from a semilocal warm-up (216 atoms): 176 s on 16 vCPUs (AMD EPYC)."]}